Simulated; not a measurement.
{"formula": "Au2O(SeO3)2", "space_group": "Pba2", "property": "relaxed structure and formation energy", "method": {"name": "r²SCAN+rVV10", "program": "our DFT code", "known_error": "On layered crystals in our tests, it missed measured formation enthalpies by 0.08 eV per atom and volumes by 1.9% on average. Its competing phases and elements may have used one too. Put on one zero, their energies agreed within 0.13 meV per atom in nine of ten, but about one magnetic run in fifty ended in another state."}, "notes": ["A learned potential took the relaxation's first steps, and DFT finished it. No distortion of lower symmetry was looked for, except any that an order of spins or orbitals brings, so the crystal may be unstable against one.", "The values with spin–orbit coupling rest on a further run, with no atom moved. All the others leave it out. In our tests on six compounds, our DFT code and VASP differed by 0.01 eV per atom on average in the coupling's effect on the formation energy.", "The hull is built from a list of measured and predicted phases of these elements, in the same method. Most of those were relaxed by a learned potential and then loosely by DFT, which in a few left the potential's cell as it was.", "In our tests the cohesive energies of 22 transition metals missed by 0.4 eV per atom on average, and a compound carries its elements' errors in proportion.", "A label such as O1 counts that element's sites, in the structure's order.", "The formation energy is relative to fcc Au, trigonal Se and O₂ molecules.", "Our list of phases has no other structure of this formula, so none was compared.", "In our tests on compounds of Rh, Ir, Pd, Pt or Au with oxygen or a halogen, the gap in r²SCAN+rVV10 was typically 30 to 50% narrower than HSE06's, which may itself be too wide."], "structure": {"cell": {"a": 6.911, "b": 11.419, "c": 3.977}, "sites": [["Au", "4c", 0.1927, 0.0645, 0], ["Se", "4c", 0.1059, 0.3271, 0.2644], ["O", "2a", 0, 0, 0.6879], ["O", "4c", 0.0324, 0.2107, 0.0148], ["O", "4c", 0.1223, 0.6247, 0.3614], ["O", "4c", 0.1587, 0.4173, 0.9298]], "relaxed_in": "r²SCAN+rVV10", "before_relaxation": {"source": "a calculated one from the Materials Project", "space_group": "Pba2", "cell": {"a": 7.257, "b": 11.588, "c": 4.298}, "sites": [["Au", "4c", 0.1937, 0.0634, 0], ["Se", "4c", 0.102, 0.3283, 0.244], ["O", "2a", 0, 0, 0.7191], ["O", "4c", 0.0374, 0.2092, 0.0157], ["O", "4c", 0.1206, 0.6254, 0.327], ["O", "4c", 0.1635, 0.4151, 0.9266]]}}, "values": {"formation_energy_eV_per_atom": -0.505, "energy_above_hull_meV_per_atom": 5, "cohesive_energy_eV_per_atom": 3.5, "band_gap_eV": 1.69, "gap_is_direct": true, "least_direct_gap_eV": 1.69, "density_g_per_cm3": 7.03, "volume_Å3_per_atom": 14.26, "magnetic_order": "none", "formation_energy_with_spin_orbit_eV_per_atom": -0.519, "band_gap_with_spin_orbit_eV": 1.72, "least_direct_gap_with_spin_orbit_eV": 1.73, "dimensions_of_bonding": 2, "is_polar": true, "nearest_neighbours_Å": {"Se–O": 1.71, "Au–O": 1.96}, "neighbours": {"Au": "4 O at 1.96 to 2.04 Å [AuO₄ square, angles 87 to 93°]", "Se": "3 O (1 at 1.71, 1 at 1.72 and 1 at 1.73 Å) [SeO₃ trigonal pyramid]", "O1": "2 Au at 1.96 Å (102° apart)", "O2": "1 Se at 1.73 Å and 1 Au at 2.00 Å (Se–O–Au 120°)", "O3": "1 Se at 1.71 Å and 1 Au at 2.04 Å (Se–O–Au 122°)", "O4": "1 Se at 1.72 Å and 1 Au at 1.99 Å (Se–O–Au 120°)"}, "shortest_distances_of_other_pairs_Å": {"Au–Au": 3.04}, "lowest_mixture_of_other_formulas": [{"formula": "Au2(Se2O5)(SeO3)2", "space_group": "C2/c", "share_of_atoms": 0.773, "formation_energy_eV_per_atom": -0.609, "structure_is_from": "the Materials Project"}, {"formula": "Au2O3", "space_group": "Fdd2", "share_of_atoms": 0.227, "formation_energy_eV_per_atom": -0.173, "structure_is_from": "the Materials Project"}], "energy_above_that_mixture_meV_per_atom": 5}, "measured": ["Measured: volume 14.18 Å³/atom (diffraction)."], "notes_on_the_results": {"notes": ["Through its 4 O, Au shares corners with 1 Au (Au–O–Au 102°) and 3 Se. Through its 3 O, Se shares corners with 3 Au.", "The strongest bonds, judged by their lengths, form layers, and the shortest contact between those is Se–O at 2.86 Å.", "No moments survive from a start with parallel spins.", "The band gap is direct, at the zone-boundary point k = (0, 0, 0.5). The valence bands are as high at a point near k = (0, 0.33, 0.5), to within 0.01 eV. Here k is in the reciprocal axes of the conventional cell."]}, "run_times": {"relaxation_and_ground_state": ["Our DFT code, r²SCAN+rVV10 single point, 2 runs (22 atoms): 12 s (24 k-points) and 31 s (30 k-points, spin-polarised) on 4 vCPUs (AMD EPYC).", "Our DFT code, r²SCAN+rVV10 relaxation, 2 runs (22 atoms): 18 s (120 k-points, 2 steps) and 21 s (30 k-points, 7 steps) on 16 vCPUs (AMD EPYC).", "Our DFT code, r²SCAN+rVV10 single point with band energies, 2 runs (22 atoms, 30 k-points): 14 s (bands at 26 k-points) and 20 s (bands at 72 k-points) on 16 vCPUs.", "Our DFT code, r²SCAN+rVV10 single point with band energies (22 atoms, 30 k-points, bands at 8 k-points): 18 s on 4 vCPUs (AMD EPYC).", "Our DFT code, r²SCAN+rVV10+SOC single point with band energies (22 atoms, 24 k-points, bands at 14 k-points): 29 s on 16 vCPUs (AMD EPYC).", "Together these used 31 vCPU-minutes."]}}